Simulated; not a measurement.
{"formula": "TiSi", "space_group": "Pnma", "property": "relaxed structure and ground state", "method": {"name": "PBE0", "program": "dft", "in_general": "The crystal is relaxed with density functional theory in a plane-wave PAW code, using PBE0, a hybrid functional with a quarter of exact exchange, with spin. DFT starts from a learned potential's guess (PET-MAD or PET-OMat) where that lies near the starting structure, and from the starting structure too where the guess goes far. A few collinear magnetic orders are tried wherever a moment survives, and the relaxation keeps the starting symmetry unless such an order lowers it. All this is at 0 K, for perfectly ordered crystals, without zero-point energy, spin–orbit coupling, a Hubbard U or long-range dispersion forces. Here r²SCAN relaxes each crystal first and searches its magnetic orders. PBE0 then relaxes it again on a coarser k-mesh, and its energy is corrected to the usual mesh by the change that r²SCAN shows between the two. In HSE06, where we tested it, that leaves an error of about 2 meV per atom in an insulator, and up to 20 in a metal. Where both functionals give a crystal no moments and a gap of over 0.15 eV, and r²SCAN shows that the coarser mesh displaces its structure, that is corrected in the same way."}, "notes": ["PBE0 began from r²SCAN's result, and ran on a coarser k-mesh. Its energy is corrected to the usual mesh by the change that r²SCAN shows between the two, which in a metal leaves it uncertain by 5 to 20 meV per atom."], "structure": {"cell": {"a": 6.458, "b": 3.62, "c": 4.963}, "sites": [["Ti", "4c", 0.1765, 0.25, 0.1294], ["Si", "4c", 0.0437, 0.25, 0.6463]], "relaxed_in": "PBE0", "starting_structure": "a calculated one from the Materials Project", "before_relaxation": {"space_group": "Pnma", "cell": {"a": 6.512, "b": 3.632, "c": 4.993}, "sites": [["Ti", "4c", 0.1757, 0.25, 0.1282], ["Si", "4c", 0.0439, 0.25, 0.6446]]}}, "values": {"volume_Å3_per_atom": 14.5, "density_g_per_cm3": 4.35, "band_gap_eV": 0.0, "magnetic_order": "none"}, "notes_on_the_results": {"notes": ["Relaxed TiSi: space group Pnma, 8 atoms in the primitive cell, 14.50 Å³ per atom, 4.35 g/cm³", "Neighbours: Ti has 7 Si at 2.55 to 2.74 Å and 8 Ti (2 at 3.18, 4 at 3.21 and 2 at 3.44 Å). Si has 2 Si at 2.39 Å and 7 Ti at 2.55 to 2.74 Å.", "Formation energy: −0.828 eV per atom, from ω-Ti (space group P6/mmm; PBE0 puts this form 12 meV per atom lower than hcp Ti) and Si (space group Fd-3m).", "Magnetism: no moments. No lower state with moments came from a search in r²SCAN, or from a start with high spins in PBE0.", "r²SCAN had relaxed the crystal to 14.74 Å³ per atom.", "Band gap (PBE0): none, so it is a metal."]}, "run_times": {"this_calculation": ["r²SCAN single point, 7 runs (8 atoms): from 6 s (108 k-points) to 15 s (768 k-points) on 4 vCPUs (Intel Xeon), summing to 71 s.", "r²SCAN relaxation, 2 runs (8 atoms): 14 s (320 k-points, 6 steps) and 27 s (700 k-points, 4 steps) on 4 vCPUs (Intel Xeon 6975P-C).", "PBE0 single point, 3 runs (8 atoms, 108 k-points): from 66 s to 1.7 min (spin-polarised) on 16 vCPUs, summing to 4.5 min.", "PBE0 relaxation (8 atoms, 108 k-points, 4 steps): 2.4 min on 16 vCPUs (AMD EPYC).", "Together these used 2.0 vCPU-hours."]}}